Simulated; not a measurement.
{"material": "amorphous Mg₂Y₂O₅ on InGaAs₂", "family": "amorphous insulators on silicon, germanium and other cubic channels", "design": {"channel": "InGaAs2", "host": "Y", "guest": "Mg", "share": 0.5, "nitrogen": 0}, "what": "one cell of amorphous Mg₂Y₂O₅", "formula": "Mg24Y24O60", "method": "Quenched from the melt with the learned potential PET-MAD, which also gave the vibrations, and relaxed with its cell in r²SCAN (our DFT code). The gap with vibrations is from one snapshot, so its difference from the gap at rest is noisy. A gap is at Γ. It passes over one filled level for every 20 anions, and up to as many empty ones that are spread over fewer than ten atoms. The optical permittivity is from r²SCAN in VASP.", "check_against_measurements": {"summary": "This method failed its check, against internal photoemission from one group on 12 channels and photoemission from seven groups on silicon. Between channels, a change in the insulator's conduction edge over the channel's valence edge was 0.68 eV off (root mean square), where 0.5 was allowed and predicting no change gives 0.70. A change of insulator was 0.69 eV off for electrons, against 0.64, and 0.87 for holes, against 0.92. Without silica, both were about twice as far off as predicting no change. Against internal photoemission, the conduction edges of insulators other than silica lay 0.5 eV too low on silicon, on average, and 0.5 eV too high on germanium. Barriers for holes were 0.7 eV too high on average, and Al₂O₃'s and HfO₂'s on silicon 0.9 to 2.3 eV too high. Nine of the alloy channels weren't compared, SiGe among them. The channel's gap, which the barrier for electrons subtracts, is unchecked, as are the density, the permittivity and the bonds.", "properties": {}}, "caveats": ["By our own rule, a cell is partly crystallised if its cations' strongest Bragg peak is over half a perfect crystal's. Glassy ones have 0.15 to 0.4 of it, and some lie between.", "The hybrid's gaps of these glasses can miss those of real films by about 2 eV either way. Silica's is 9.9 eV against a measured 8.9 (Afanas'ev and Stesmans, 2000)."], "quench_ps": 13.8, "partly_crystallised": false, "density_g_cm3": 4.121, "optical_permittivity_zz": 3.392, "gap_ev": {"r2scan": 3.631, "hse06": 4.584, "dielectric_dependent_pbe0": 5.715, "dielectric_dependent_pbe0_with_vibrations": 5.48}, "cations": {"Mg": {"anions_around": 4.583, "median_bond_angstrom": 2.028}, "Y": {"anions_around": 6.042, "median_bond_angstrom": 2.267}}, "largest_force_left_ev_angstrom": 0.029, "structure_from_learned_potential": {"lattice_angstrom": [[11.411, 0.0, 0.0], [0.0, 11.411, 0.0], [0.0, 0.0, 11.411]], "sites_fractional": [["Y", 0.245, 0.7898, 0.4458], ["Mg", 0.5764, 0.0781, 0.6087], ["Y", 0.1818, 0.6313, 0.7082], ["O", 0.3528, 0.0394, 0.2056], ["Mg", 0.7883, 0.3312, 0.0611], ["O", 0.283, 0.0102, 0.961], ["Mg", 0.6158, 0.604, 0.7469], ["Y", 0.1615, 0.8754, 0.8851], ["O", 0.7831, 0.3657, 0.2291], ["O", 0.1309, 0.384, 0.3261], ["O", 0.306, 0.7665, 0.7983], ["Y", 0.9176, 0.1598, 0.8715], ["O", 0.5799, 0.6729, 0.5915], ["O", 0.4318, 0.8383, 0.4719], ["O", 0.0645, 0.7089, 0.4722], ["O", 0.7775, 0.0517, 0.9605], ["Y", 0.9, 0.7477, 0.8097], ["Y", 0.4629, 0.7119, 0.2126], ["Mg", 0.711, 0.7998, 0.6319], ["Y", 0.9681, 0.452, 0.1911], ["Mg", 0.2074, 0.3975, 0.4942], ["Mg", 0.7076, 0.3468, 0.6119], ["O", 0.582, 0.1433, 0.2812], ["O", 0.7648, 0.297, 0.8857], ["Y", 0.8982, 0.9262, 0.0556], ["O", 0.3508, 0.9979, 0.6829], ["O", 0.2771, 0.2768, 0.0618], ["Mg", 0.5815, 0.7601, 0.4376], ["Mg", 0.0778, 0.2223, 0.3842], ["O", 0.9578, 0.1405, 0.6895], ["O", 0.8507, 0.4996, 0.0332], ["O", 0.9071, 0.912, 0.4473], ["O", 0.7707, 0.5937, 0.8221], ["O", 0.7704, 0.8137, 0.9654], ["O", 0.2421, 0.9818, 0.4346], ["Y", 0.7481, 0.2271, 0.3519], ["O", 0.4326, 0.3557, 0.2461], ["Mg", 0.6466, 0.1571, 0.9322], ["O", 0.4433, 0.1409, 0.506], ["Mg", 0.6887, 0.9285, 0.8508], ["Y", 0.9397, 0.732, 0.3272], ["O", 0.5539, 0.5477, 0.9229], ["O", 0.2823, 0.7959, 0.2594], ["Y", 0.698, 0.5371, 0.327], ["O", 0.653, 0.9317, 0.52], ["Y", 0.4507, 0.9978, 0.3716], ["Mg", 0.2749, 0.0985, 0.5591], ["O", 0.5337, 0.0577, 0.0304], ["O", 0.9159, 0.1604, 0.4097], ["O", 0.579, 0.4227, 0.7081], ["O", 0.4748, 0.7909, 0.0417], ["Mg", 0.5197, 0.4609, 0.0969], ["Y", 0.8995, 0.4497, 0.8422], ["O", 0.6217, 0.5817, 0.1608], ["O", 0.0982, 0.1133, 0.2544], ["O", 0.1629, 0.2342, 0.534], ["O", 0.0274, 0.6406, 0.1793], ["O", 0.1068, 0.4718, 0.6073], ["O", 0.6566, 0.3833, 0.4437], ["O", 0.9548, 0.2605, 0.0665], ["Y", 0.7085, 0.6402, 0.0027], ["Mg", 0.6409, 0.0041, 0.1632], ["Y", 0.4339, 0.818, 0.6687], ["O", 0.8955, 0.5382, 0.3584], ["Mg", 0.0666, 0.6256, 0.0016], ["Mg", 0.6154, 0.3935, 0.8727], ["Mg", 0.0365, 0.2908, 0.6529], ["O", 0.003, 0.7923, 0.9677], ["O", 0.0469, 0.3122, 0.8286], ["O", 0.5871, 0.0801, 0.7846], ["O", 0.126, 0.4648, 0.0533], ["O", 0.378, 0.5597, 0.1137], ["O", 0.3157, 0.6688, 0.5764], ["Mg", 0.9576, 0.0174, 0.3132], ["Y", 0.4837, 0.3079, 0.4232], ["Mg", 0.9779, 0.8183, 0.5763], ["Y", 0.3976, 0.0953, 0.8331], ["O", 0.7454, 0.7291, 0.363], ["O", 0.2132, 0.7279, 0.0091], ["O", 0.578, 0.309, 0.0234], ["Y", 0.2596, 0.4307, 0.1861], ["O", 0.0321, 0.5858, 0.835], ["O", 0.595, 0.798, 0.7757], ["O", 0.5745, 0.8809, 0.2736], ["O", 0.0338, 0.0337, 0.9619], ["O", 0.7019, 0.1821, 0.5527], ["Mg", 0.4045, 0.4005, 0.707], ["Mg", 0.4025, 0.9428, 0.0639], ["Mg", 0.1474, 0.7631, 0.1598], ["Y", 0.381, 0.6585, 0.9393], ["O", 0.0728, 0.8073, 0.7186], ["O", 0.5141, 0.6118, 0.3693], ["O", 0.8177, 0.9114, 0.7204], ["O", 0.8598, 0.6985, 0.6158], ["O", 0.8031, 0.9908, 0.2276], ["O", 0.3762, 0.4205, 0.5327], ["Mg", 0.7373, 0.9017, 0.3644], ["Mg", 0.45, 0.5791, 0.521], ["O", 0.043, 0.8855, 0.2251], ["O", 0.3074, 0.5143, 0.8071], ["Mg", 0.2026, 0.9782, 0.2688], ["Y", 0.8437, 0.053, 0.578], ["Y", 0.9419, 0.5428, 0.5432], ["Y", 0.21, 0.3759, 0.8957], ["Y", 0.1172, 0.161, 0.0774], ["Y", 0.4479, 0.1977, 0.1351], ["O", 0.3417, 0.2688, 0.7944], ["O", 0.8704, 0.3972, 0.647]]}, "structure_after_r2scan": {"lattice_angstrom": [[11.325, 0.207, 0.114], [0.207, 11.373, -0.133], [0.114, -0.133, 11.51]], "sites_fractional": [["Y", 0.2441, 0.7913, 0.4525], ["Mg", 0.5612, 0.0767, 0.6085], ["Y", 0.183, 0.6296, 0.7079], ["O", 0.3475, 0.0362, 0.2022], ["Mg", 0.8024, 0.3371, 0.0568], ["O", 0.2842, 0.0096, 0.9613], ["Mg", 0.6184, 0.6, 0.7455], ["Y", 0.1603, 0.8734, 0.8885], ["O", 0.7886, 0.3599, 0.2239], ["O", 0.1357, 0.3802, 0.3264], ["O", 0.3101, 0.7662, 0.801], ["Y", 0.9246, 0.1611, 0.8747], ["O", 0.5812, 0.6702, 0.5934], ["O", 0.4304, 0.8385, 0.4715], ["O", 0.0654, 0.7099, 0.4734], ["O", 0.783, 0.0606, 0.9658], ["Y", 0.8986, 0.7503, 0.814], ["Y", 0.4647, 0.7093, 0.2156], ["Mg", 0.7108, 0.801, 0.6358], ["Y", 0.9723, 0.4532, 0.1857], ["Mg", 0.2105, 0.3929, 0.4947], ["Mg", 0.7073, 0.3467, 0.6018], ["O", 0.5752, 0.1452, 0.2789], ["O", 0.767, 0.303, 0.8899], ["Y", 0.898, 0.9318, 0.0602], ["O", 0.3698, 0.0061, 0.6794], ["O", 0.2768, 0.275, 0.0599], ["Mg", 0.5839, 0.7578, 0.4419], ["Mg", 0.0782, 0.2216, 0.3843], ["O", 0.95, 0.1395, 0.6901], ["O", 0.8544, 0.5051, 0.0327], ["O", 0.9016, 0.9127, 0.4512], ["O", 0.77, 0.6028, 0.8248], ["O", 0.766, 0.8244, 0.9714], ["O", 0.2364, 0.9841, 0.4377], ["Y", 0.7534, 0.2192, 0.3412], ["O", 0.4333, 0.3577, 0.2435], ["Mg", 0.6482, 0.1615, 0.9352], ["O", 0.4349, 0.1422, 0.4986], ["Mg", 0.6879, 0.9352, 0.8524], ["Y", 0.9416, 0.7309, 0.3315], ["O", 0.5535, 0.5491, 0.9162], ["O", 0.2822, 0.7947, 0.2657], ["Y", 0.7026, 0.5339, 0.3217], ["O", 0.6474, 0.9274, 0.5243], ["Y", 0.4431, 0.9952, 0.3693], ["Mg", 0.2746, 0.1018, 0.5617], ["O", 0.5366, 0.0519, 0.0282], ["O", 0.9162, 0.1628, 0.4182], ["O", 0.58, 0.4211, 0.7059], ["O", 0.484, 0.78, 0.0423], ["Mg", 0.5185, 0.4548, 0.1043], ["Y", 0.8973, 0.4543, 0.8385], ["O", 0.6229, 0.5759, 0.1575], ["O", 0.0936, 0.1104, 0.2536], ["O", 0.1588, 0.2343, 0.534], ["O", 0.0331, 0.6393, 0.1828], ["O", 0.1092, 0.4768, 0.6059], ["O", 0.6606, 0.3838, 0.4356], ["O", 0.9697, 0.2625, 0.0587], ["Y", 0.6916, 0.654, 0.0001], ["Mg", 0.6391, 0.0049, 0.1656], ["Y", 0.4363, 0.8169, 0.6694], ["O", 0.8989, 0.5366, 0.3558], ["Mg", 0.0632, 0.6284, 0.0032], ["Mg", 0.6092, 0.3899, 0.8702], ["Mg", 0.0284, 0.286, 0.6491], ["O", 0.9995, 0.794, 0.9688], ["O", 0.0455, 0.3126, 0.8204], ["O", 0.5929, 0.0878, 0.7858], ["O", 0.1291, 0.4685, 0.051], ["O", 0.3766, 0.561, 0.1166], ["O", 0.3186, 0.6698, 0.5778], ["Mg", 0.9577, 0.0164, 0.3214], ["Y", 0.4913, 0.3006, 0.4166], ["Mg", 0.9727, 0.8196, 0.5828], ["Y", 0.4023, 0.0969, 0.8379], ["O", 0.7459, 0.7303, 0.3595], ["O", 0.2119, 0.7317, 0.0122], ["O", 0.5614, 0.3049, 0.0145], ["Y", 0.2582, 0.4328, 0.1848], ["O", 0.0331, 0.5856, 0.8369], ["O", 0.596, 0.8056, 0.7765], ["O", 0.5751, 0.8823, 0.2702], ["O", 0.0369, 0.0297, 0.9635], ["O", 0.6859, 0.1812, 0.5429], ["Mg", 0.4045, 0.3968, 0.7037], ["Mg", 0.4072, 0.9374, 0.0599], ["Mg", 0.1514, 0.7585, 0.1661], ["Y", 0.3782, 0.653, 0.9407], ["O", 0.0734, 0.8062, 0.7208], ["O", 0.5181, 0.6115, 0.3699], ["O", 0.8196, 0.9122, 0.7194], ["O", 0.8602, 0.6963, 0.6184], ["O", 0.7989, 0.0062, 0.2383], ["O", 0.3798, 0.4169, 0.531], ["Mg", 0.7328, 0.9042, 0.3672], ["Mg", 0.4547, 0.5738, 0.5204], ["O", 0.0401, 0.883, 0.2293], ["O", 0.3059, 0.5117, 0.8085], ["Mg", 0.2, 0.9732, 0.2724], ["Y", 0.8332, 0.0564, 0.5813], ["Y", 0.9434, 0.5407, 0.5397], ["Y", 0.2044, 0.3756, 0.8934], ["Y", 0.1302, 0.1494, 0.078], ["Y", 0.4441, 0.1953, 0.1344], ["O", 0.3419, 0.2664, 0.7903], ["O", 0.869, 0.3975, 0.6413]]}, "run_times": ["r²SCAN and HSE06 on the channel's crystal in our DFT code (8 atoms): 279 s on 16 vCPUs (AMD EPYC).", "melt, quench and vibrations of the glass with PET-MAD, 6 runs (108 atoms): 1,428 to 1,977 s each on 4 vCPUs (AMD EPYC).", "r²SCAN relaxation of the glass in our DFT code, 6 runs (108 atoms): 84 to 479 s each on 16 vCPUs (AMD EPYC, Intel Xeon).", "levels of the glass in our DFT code, once with HSE06 and twice with dielectric-dependent PBE0, 6 runs (108 atoms): 195 to 563 s each on 16 vCPUs (AMD EPYC, Intel Xeon).", "melt and quench of the insulator on the channel with PET-MAD, 10 runs (253 atoms): 1,013 to 1,316 s each on 16 vCPUs (AMD EPYC).", "r²SCAN relaxation of the stack in our DFT code, 10 runs (253 atoms): 282 to 669 s each on 16 vCPUs (AMD EPYC, Intel Xeon)."]}